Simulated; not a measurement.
{"formula": "TiCoNiRh", "space_group": "Pmmm", "property": "magnetic ground state among collinear orders", "method": {"name": "r²SCAN", "program": "dft", "known_error": "On metals of V to Ni other than oxides and halides in our tests, it told rightly whether a magnet has a net moment or is an antiferromagnet in 82 of 96, made strong magnets' net moments 14% too large on average, and gave moments to 13 of 22 that have no magnetic order. Its competing phases and elements may have used any of our builds. Put on one zero, their energies agreed within 0.13 meV per atom in nine of ten, but about one magnetic run in fifty ended in another state."}, "notes": ["The moments are spins alone, and a site's is that within a sphere whose radius is about 0.4 of its atom's shortest bond.", "Moments that are too large can reverse the polarisation's sign, as they do in iron.", "r²SCAN puts the magnetic metals Cr, Fe and Co too low in energy beside many of their compounds, so one that has been made can seem unstable, most of all where that element is among its competing phases.", "In our tests r²SCAN made most magnetic metals' net moments too large, a few by over half. A weak moment can be several times too large, and even a large one may not be real."], "caution": "Some of these results are doubtful; see the notes after them.", "values": {"magnetic_order": "ferromagnetic", "kind_of_order_is_decided_in_this_method": true, "net_moment_μB_per_formula_unit": 1.66, "magnetisation_T": 0.39, "site_moments_μB": {"Ti": -0.37, "Co": 1.7, "Ni": 0.28, "Rh": 0.32}, "spin_polarisation_at_fermi_level_percent": -54, "list_of_orders": [{"order": "parallel spins", "energy_meV_per_magnetic_atom": 0}, {"order": "spins opposed in none of the Co–Co pairs at 3.64 Å, none at 3.70 Å and half at 3.72 Å", "energy_meV_per_magnetic_atom": 52}, {"order": "spins opposed in none of the Co–Co pairs at 3.64 Å, all at 3.70 Å and all at 3.72 Å", "energy_meV_per_magnetic_atom": 78}, {"order": "spins opposed in none of the Co–Co pairs at 3.64 Å, none at 3.70 Å and all at 3.72 Å", "energy_meV_per_magnetic_atom": 83}, {"order": "spins opposed in all of the Co–Co pairs at 3.64 Å, all at 3.70 Å and none at 3.72 Å", "energy_meV_per_magnetic_atom": 106}]}, "structure": {"cell": {"a": 3.722, "b": 3.634, "c": 3.699}, "sites": [["Ti", "1a", 0, 0, 0], ["Co", "1d", 0.5, 0, 0.5], ["Ni", "1g", 0, 0.5, 0.5], ["Rh", "1f", 0.5, 0.5, 0]], "relaxed_in": "r²SCAN", "starting_structure": "a calculated one from the Alexandria database"}, "ground_state": {"method": "r²SCAN", "program": "dft", "energy_above_hull_meV_per_atom": 43}, "notes_on_the_results": {"notes": ["By their coarse meshes of k-points, the list's energies can be several meV off.", "The polarisation is averaged over about 0.1 eV, and is negative since it favours the minority spin.", "The opposed moments on Ti are too small to count in the order's name, and over 0.5 μB they would make it ferrimagnetic.", "This is the lowest state found from 11 collinear starts. The list's distances and energies, per Co, are from rougher runs with fewer k-points, on the structure relaxed from parallel spins. With the two compared states relaxed and with the full k-points, the best other state of short period (spins opposed in none of the pairs at 3.64 Å, all at 3.70 Å and all at 3.72 Å) lies 81 meV per Co higher. An order that turns over less often, as with two layers up and two down, or unevenly, as with one spin in four, lies closer to parallel spins, at +52 meV per Co in the rougher runs, but isn't counted as the best other state. The list leaves out further states, from +105 up."]}}